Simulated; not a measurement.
{"formula": "C20H13BrO5", "space_group": "P-1", "property": "band gap", "method": {"name": "HSE06, without phonons or spin–orbit coupling, but for the values that name the coupling", "program": "dft", "known_error": ""}, "notes": ["Coordinates of k are in the reciprocal axes of the conventional cell."], "structure": {"cell": {"a": 7.477, "b": 10.013, "c": 10.597, "alpha": 76.6, "beta": 81.07, "gamma": 83.89}, "sites": [["C", "2i", 0.0075, 0.1923, 0.1708], ["C", "2i", 0.0148, 0.6647, 0.8672], ["C", "2i", 0.0557, 0.8992, 0.2387], ["C", "2i", 0.0591, 0.0263, 0.6689], ["C", "2i", 0.0665, 0.7461, 0.2742], ["C", "2i", 0.0733, 0.875, 0.706], ["C", "2i", 0.1153, 0.5893, 0.7824], ["C", "2i", 0.1168, 0.1154, 0.0785], ["C", "2i", 0.151, 0.9623, 0.1236], ["C", "2i", 0.1719, 0.799, 0.6205], ["C", "2i", 0.1926, 0.6567, 0.6589], ["C", "2i", 0.2424, 0.4612, 0.3931], ["C", "2i", 0.2599, 0.6816, 0.2459], ["C", "2i", 0.2776, 0.8795, 0.0455], ["C", "2i", 0.3308, 0.7424, 0.1042], ["C", "2i", 0.3498, 0.9307, 0.9146], ["C", "2i", 0.4529, 0.6629, 0.0346], ["C", "2i", 0.457, 0.2919, 0.683], ["C", "2i", 0.4698, 0.8478, 0.8471], ["C", "2i", 0.4772, 0.2862, 0.0949], ["H", "2i", 0.0493, 0.3851, 0.0372], ["H", "2i", 0.1308, 0.478, 0.8106], ["H", "2i", 0.131, 0.5068, 0.4522], ["H", "2i", 0.2108, 0.3589, 0.3885], ["H", "2i", 0.2323, 0.8518, 0.5249], ["H", "2i", 0.2683, 0.5986, 0.5912], ["H", "2i", 0.311, 0.0346, 0.8668], ["H", "2i", 0.3667, 0.4529, 0.4376], ["H", "2i", 0.3823, 0.3494, 0.1488], ["H", "2i", 0.4004, 0.235, 0.779], ["H", "2i", 0.4117, 0.2515, 0.6075], ["H", "2i", 0.41, 0.4005, 0.6733], ["H", "2i", 0.4944, 0.5595, 0.0833], ["O", "2i", 0.0638, 0.3199, 0.6827], ["O", "2i", 0.1344, 0.0893, 0.5645], ["O", "2i", 0.1743, 0.1765, 0.9681], ["O", "2i", 0.2688, 0.5392, 0.2611], ["O", "2i", 0.3491, 0.7246, 0.3363], ["Br", "2i", 0.4296, 0.0821, 0.3285]], "relaxed_in": "r²SCAN+rVV10", "starting_structure": "a measured one from the Crystallography Open Database"}, "values": {"band_gap_eV": 2.21, "gap_type": "indirect", "valence_top_at": "zone-boundary point k = (0, 0.5, 0.5)", "conduction_bottom_at": "zone-boundary point k = (0.5, 0.5, 0.5)", "least_direct_gap_eV": 2.28, "least_direct_gap_at": "zone-boundary point k = (0.5, 0.5, 0.5)", "band_gap_with_spin_orbit_eV": 2.21}, "ground_state": {"method": "r²SCAN+rVV10", "program": "dft", "energy_above_hull_meV_per_atom": 295, "band_gap_eV": 1.22, "magnetic_order": "none"}, "notes_on_the_results": {"notes": ["Spin–orbit coupling doesn't change the gap in r²SCAN on this structure, and so is taken not to change HSE06's.", "The remaining notes are on the crystal's structure and ground state.", "Its volume ends 7% smaller than in the measured structure from which it began. The calculation leaves out thermal and zero-point expansion."]}, "run_times": {"this_property": ["HSE06 single point with band energies (78 atoms, 12 k-points, bands at 7 k-points): 1.7 min on 32 vCPUs (Intel Xeon).", "r²SCAN single point, 2 runs (78 atoms): 5 s (12 k-points) and 14 s (60 k-points) on 16 vCPUs (AMD EPYC).", "r²SCAN single point with band energies, 3 runs (78 atoms, 12 k-points): from 14 s (bands at 30 k-points) to 23 s (bands at 66 k-points) on 16 vCPUs (AMD EPYC), summing to 52 s.", "r²SCAN+SOC single point with band energies (78 atoms, 12 k-points, with a search for the band edges over many further k-points): 27 s on 16 vCPUs (AMD EPYC).", "Together these used 79 vCPU-minutes.", "Of these, the runs added for a study of the band edges with spin–orbit coupling (methods run: r²SCAN, r²SCAN+SOC) used 26 vCPU-minutes.", "A calculation may also rest on runs that weren't added for it."]}}